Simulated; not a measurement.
{"formula": "Rh2AuIn", "space_group": "P4/mmm", "property": "orbital make-up of the electronic states", "method": {"name": "r²SCAN, with Löwdin's projections of the states", "program": "our DFT code", "known_error": "In our tests on 61 crystals, our DFT code and VASP agreed within 0.05 eV on a centre and 1 point on a share nine times in ten, but another choice of orbitals often changes a share by 10 to 60% of itself, and typically moves a centre by 0.1 eV, or by 0.3 for an early metal's d and 0.7 for a metal's p."}, "notes": ["Our DFT code projects the states on free atoms' orbitals, made orthogonal by Löwdin's method, and our own script averages over energy, so counts and shares are approximate.", "A shell's centre is the mean energy of the middle 80% of its filled states, over all its element's atoms, and its marks are the means around their 10% and 90% points. Its count includes its share of the bonds, so a formally empty shell has one too.", "Energies are from the Fermi level, and states are counted down to −12 eV, or −17 for In 5s and In 5p. A shell may have gaps between its marks, so its centre is a mean and needn't be a level. Weight in a distant band can pull a mark far out, and the centre too.", "Densities of states are of both spins, and are converged to about 5%, except beside narrow peaks and in dips. Those at the Fermi level are averaged over about 0.1 eV, so beside a steep edge they take in its tail.", "The rest of the states lies in shells that aren't named, such as most elements' outer s, or in no orbital, as between the atoms. Most metals' empty p shells aren't projected on, so their neighbours' counts and shares take in part of that weight.", "These states are calculated without spin–orbit coupling, which would split Au 5d and In 5p.", "The remaining notes are on the crystal's structure and ground state.", "The magnetic orders were compared without spin–orbit coupling, which is strong on Rh, and can change which is lowest."], "caution": "The crystal's structure or ground state is in some doubt; see the notes after the results.", "structure": {"cell": {"a": 4.419, "c": 3.283}, "sites": [["Rh", "2e", 0, 0.5, 0.5], ["Au", "1a", 0, 0, 0], ["In", "1c", 0.5, 0.5, 0]], "relaxed_in": "r²SCAN", "starting_structure": "a calculated one from the Alexandria database"}, "values": {"filled_shells": {"Rh 4d": {"electrons_per_atom": 8.5, "centre_eV": -2.04, "lower_mark_eV": -4.8, "upper_mark_eV": -0.6}, "Au 5d": {"electrons_per_atom": 9.6, "centre_eV": -4.52, "lower_mark_eV": -5.7, "upper_mark_eV": -1.7}, "In 5s": {"electrons_per_atom": 1.1, "centre_eV": -6.45, "lower_mark_eV": -8.4, "upper_mark_eV": -2.2}, "In 5p": {"electrons_per_atom": 2.0, "centre_eV": -3.91, "lower_mark_eV": -6.8, "upper_mark_eV": -1.3}}, "states_at_the_fermi_level_per_eV_per_atom": 0.66, "mean_states_per_eV_per_atom_in_ranges_from_the_fermi_level": {"−1.5 to 0 eV": 1.29, "−0.3 to 0 eV": 0.78, "0 to 0.3 eV": 0.66, "0 to 1.5 eV": 0.44}, "shares_at_the_fermi_level_percent": {"Rh 4d": 78, "Au 5d": 13, "In 5p": 3, "In 5s": 2, "the rest": 4}, "states_at_the_fermi_level_per_eV_per_atom_of_its_element": {"Rh 4d": 1.03, "Au 5d": 0.34, "In 5s": 0.056, "In 5p": 0.088}}, "ground_state": {"method": "r²SCAN", "program": "our DFT code", "energy_above_hull_meV_per_atom": 82, "magnetic_order": "ferromagnetic"}, "notes_on_the_results": {"notes": ["Within 1.5 eV of the Fermi level the density of states, per eV and atom and averaged over about 0.1 eV, is highest (2.26) at the lower end of that range. Within 1.5 eV of the Fermi level it is lowest (0.32) at +0.60 eV.", "The remaining notes are on the crystal's structure and ground state.", "DFT often gives a metal weak moments that the real one lacks, so this one's may not be real."]}, "run_times": {"this_property": ["Our DFT code, r²SCAN single point with density of states (4 atoms, 704 k-points, 4,500-point k-mesh for the density of states, spin-polarised): 38 s on 4 vCPUs (AMD EPYC)."]}}